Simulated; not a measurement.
{"material": "amorphous Ti₀.₇Al₀.₃O₁.₈₅ on GaN", "family": "amorphous insulators on GaN and silicon carbide", "design": {"channel": "GaN", "host": "Ti", "guest": "Al", "share": 0.3, "nitrogen": 0}, "what": "one cell of amorphous Ti₀.₇Al₀.₃O₁.₈₅", "formula": "Al12Ti28O74", "method": "Quenched from the melt with the learned potential PET-MAD, which also gave the vibrations, and relaxed with its cell in r²SCAN (our DFT code). The gap with vibrations is from one snapshot, so its difference from the gap at rest is noisy. A gap is at Γ. It passes over one filled level for every 20 anions, and up to as many empty ones that are spread over fewer than ten atoms. The number of empty levels that are passed over is 0 in r²SCAN, 0 in HSE06, and in dielectric-dependent PBE0 0 at rest and 2 in the snapshot. So those four gaps may not all end on the same level. With no empty level passed over in each, and the same filled ones, the gaps would be 3.46, 4.68, 5.41 and 4.87 eV. Our DFT code is version 0.2.0, and VASP is version 6.6.1, in our patched build r10. PET-MAD gives forces in two ways, as the gradient of its energy and by a quicker direct prediction, which needn't agree with it. This cell was quenched with the gradient, and the glasses in the method's own check against measurements with the direct forces. The optical permittivity is from r²SCAN in VASP.", "check_against_measurements": {"summary": "Barriers for holes were compared with 18 photoemission values from three groups, mostly of simple oxides on GaN. A change of insulator within one group's values was 0.63 eV off, against 1.03 eV for predicting no change, but among the metal oxides alone it was hardly better than predicting no change. Barriers for electrons failed the same check (1.6 eV off, no better than no change), and oxynitrides, the interface's own dipole and the other properties are unchecked.", "properties": {"barrier for holes": {"bar": "missed, with an error in a change of 0.63 eV, where 0.5 was allowed and predicting no change gives 1.03", "least_change_taken_as_resolved": "0.65 eV"}}, "failed": {"barrier for electrons": "an error in a change of 1.63 eV, against a bar of 0.50 and 1.60 for predicting no change"}}, "known_limit": "Against 12 measured cases on GaN and SiC, ten of this method's conduction edges were within about 0.8 eV, as often high as low. MgO's was about 3 eV too low, and that of an oxide of Al and Ti 1.5 eV too high. So a change in the barrier for electrons between insulators was no better than predicting none.", "caveats": ["By our own rule, a cell is partly crystallised if its cations' strongest Bragg peak is over half a perfect crystal's. Glassy ones have 0.15 to 0.4 of it, and some lie between.", "The hybrid's gaps of these glasses can miss those of real films by about 2 eV either way. Silica's is 9.9 eV against a measured 8.9 (Afanas'ev and Stesmans, 2000), and MgO's barriers on GaN are 2.3 eV for holes and 0.1 for electrons, against a measured 1.2 and 2.8 (Supardan and colleagues, 2019)."], "quench_ps": 13.8, "partly_crystallised": false, "density_g_cm3": 3.286, "optical_permittivity_zz": 4.064, "gap_ev": {"r2scan": 3.462, "hse06": 4.68, "dielectric_dependent_pbe0": 5.41, "dielectric_dependent_pbe0_with_vibrations": 5.189}, "cations": {"Al": {"anions_around": 4.5, "median_bond_angstrom": 1.808}, "Ti": {"anions_around": 5.393, "median_bond_angstrom": 1.935}}, "largest_force_left_ev_angstrom": 0.022, "structure_from_learned_potential": {"lattice_angstrom": [[11.31, 0.0, 0.0], [0.0, 11.31, 0.0], [0.0, 0.0, 11.31]], "sites_fractional": [["O", 0.5025, 0.0354, 0.4198], ["Al", 0.6608, 0.0704, 0.1617], ["O", 0.5993, 0.6069, 0.1365], ["O", 0.8481, 0.1315, 0.6267], ["Ti", 0.9626, 0.7027, 0.2432], ["O", 0.6889, 0.4617, 0.5723], ["Ti", 0.4381, 0.8112, 0.8726], ["O", 0.2701, 0.4348, 0.3701], ["Ti", 0.6979, 0.6213, 0.5161], ["O", 0.7937, 0.4999, 0.015], ["O", 0.153, 0.7576, 0.5191], ["Ti", 0.3142, 0.2983, 0.4698], ["O", 0.2221, 0.2823, 0.1623], ["Ti", 0.049, 0.2186, 0.8609], ["O", 0.4746, 0.7158, 0.0], ["O", 0.691, 0.0782, 0.8328], ["Ti", 0.1495, 0.6494, 0.6363], ["Ti", 0.3157, 0.4194, 0.2078], ["O", 0.2591, 0.0389, 0.1426], ["Ti", 0.1112, 0.8907, 0.4305], ["O", 0.4654, 0.1994, 0.8479], ["O", 0.9844, 0.9668, 0.5132], ["O", 0.476, 0.6675, 0.7769], ["O", 0.6656, 0.9441, 0.2456], ["O", 0.9338, 0.3061, 0.1297], ["Ti", 0.8017, 0.3444, 0.0337], ["O", 0.7194, 0.3882, 0.1942], ["O", 0.3902, 0.9591, 0.9217], ["Ti", 0.404, 0.5095, 0.7777], ["O", 0.7962, 0.1236, 0.1195], ["O", 0.9938, 0.5944, 0.9516], ["Ti", 0.385, 0.0058, 0.5422], ["O", 0.8344, 0.6967, 0.1358], ["O", 0.9412, 0.8066, 0.3662], ["O", 0.8509, 0.6756, 0.5396], ["O", 0.0546, 0.1455, 0.2432], ["O", 0.8957, 0.7882, 0.904], ["Al", 0.0941, 0.3952, 0.6307], ["Ti", 0.3376, 0.2067, 0.7298], ["O", 0.6845, 0.7159, 0.6807], ["O", 0.9939, 0.3327, 0.5253], ["Ti", 0.5949, 0.3429, 0.584], ["Ti", 0.2038, 0.6558, 0.1289], ["O", 0.0859, 0.3494, 0.966], ["Al", 0.1227, 0.5091, 0.3749], ["Al", 0.9051, 0.1709, 0.2101], ["Ti", 0.0569, 0.7603, 0.9152], ["O", 0.4649, 0.3733, 0.7067], ["O", 0.1014, 0.5059, 0.7472], ["O", 0.0353, 0.289, 0.7327], ["O", 0.1529, 0.9049, 0.9569], ["Al", 0.5212, 0.1929, 0.3864], ["O", 0.112, 0.9664, 0.7158], ["O", 0.121, 0.635, 0.2826], ["Ti", 0.459, 0.707, 0.1758], ["Al", 0.1879, 0.8995, 0.1239], ["O", 0.4535, 0.3789, 0.1552], ["O", 0.8701, 0.1838, 0.3654], ["O", 0.9458, 0.0875, 0.8218], ["Al", 0.5901, 0.3145, 0.1517], ["Al", 0.5887, 0.6029, 0.9777], ["O", 0.6837, 0.5683, 0.3599], ["Ti", 0.8408, 0.8332, 0.4984], ["Ti", 0.2244, 0.1423, 0.2511], ["O", 0.6509, 0.211, 0.4922], ["O", 0.3664, 0.2025, 0.3314], ["O", 0.3536, 0.0411, 0.7105], ["O", 0.8495, 0.8798, 0.6813], ["O", 0.2021, 0.6514, 0.9592], ["O", 0.2935, 0.4557, 0.8675], ["O", 0.3524, 0.5864, 0.2022], ["O", 0.3108, 0.823, 0.7656], ["Ti", 0.4337, 0.7137, 0.6221], ["Al", 0.0833, 0.357, 0.1331], ["O", 0.5912, 0.1881, 0.243], ["O", 0.1051, 0.5251, 0.5285], ["O", 0.0722, 0.7661, 0.1103], ["O", 0.6906, 0.7784, 0.444], ["O", 0.4599, 0.8639, 0.5643], ["Ti", 0.1292, 0.5042, 0.9073], ["O", 0.176, 0.2071, 0.4249], ["Al", 0.7818, 0.126, 0.4835], ["Al", 0.5657, 0.3271, 0.8564], ["O", 0.9028, 0.5633, 0.289], ["Ti", 0.5369, 0.0461, 0.8944], ["O", 0.6719, 0.2928, 0.7409], ["Ti", 0.6015, 0.9025, 0.3788], ["O", 0.2423, 0.3258, 0.6227], ["O", 0.8636, 0.278, 0.8976], ["O", 0.5828, 0.882, 0.8315], ["O", 0.2099, 0.1589, 0.8297], ["Ti", 0.9567, 0.9994, 0.6765], ["O", 0.5219, 0.6267, 0.5367], ["O", 0.4969, 0.7911, 0.2996], ["Ti", 0.7336, 0.7996, 0.7928], ["O", 0.4833, 0.344, 0.4542], ["O", 0.3037, 0.7886, 0.1368], ["O", 0.3971, 0.1795, 0.5688], ["O", 0.1355, 0.9097, 0.2784], ["Ti", 0.7939, 0.1811, 0.7801], ["O", 0.179, 0.4856, 0.1129], ["O", 0.3071, 0.6011, 0.6523], ["Al", 0.8465, 0.6513, 0.9841], ["O", 0.2471, 0.9772, 0.4772], ["O", 0.5347, 0.4798, 0.8954], ["Ti", 0.0242, 0.2585, 0.3966], ["O", 0.0565, 0.3875, 0.2982], ["O", 0.7065, 0.6804, 0.9125], ["O", 0.0841, 0.7334, 0.7612], ["Ti", 0.2351, 0.9627, 0.8155], ["O", 0.7426, 0.9783, 0.4656], ["O", 0.5686, 0.0489, 0.0412], ["Ti", 0.7481, 0.551, 0.2208], ["O", 0.6375, 0.2959, 0.0004]]}, "structure_after_r2scan": {"lattice_angstrom": [[11.188, 0.043, -0.06], [0.043, 11.655, -0.163], [-0.06, -0.163, 11.04]], "sites_fractional": [["O", 0.5074, 0.0362, 0.4328], ["Al", 0.6565, 0.0621, 0.1563], ["O", 0.5998, 0.6022, 0.1405], ["O", 0.852, 0.1265, 0.6231], ["Ti", 0.9653, 0.7133, 0.2397], ["O", 0.6906, 0.4687, 0.571], ["Ti", 0.4489, 0.8108, 0.8788], ["O", 0.2854, 0.4188, 0.3668], ["Ti", 0.7005, 0.6264, 0.5245], ["O", 0.8047, 0.503, 0.0219], ["O", 0.162, 0.7556, 0.5178], ["Ti", 0.315, 0.297, 0.4664], ["O", 0.2255, 0.2812, 0.1515], ["Ti", 0.043, 0.2289, 0.8514], ["O", 0.4781, 0.7178, 0.0071], ["O", 0.6736, 0.0833, 0.8102], ["Ti", 0.1437, 0.645, 0.629], ["Ti", 0.3158, 0.4195, 0.2065], ["O", 0.2655, 0.0301, 0.1431], ["Ti", 0.1204, 0.8914, 0.4416], ["O", 0.4624, 0.2151, 0.8519], ["O", 0.9855, 0.9605, 0.5194], ["O", 0.4743, 0.6697, 0.7766], ["O", 0.6326, 0.9382, 0.2345], ["O", 0.9339, 0.287, 0.1209], ["Ti", 0.8056, 0.3519, 0.0317], ["O", 0.7257, 0.3902, 0.1996], ["O", 0.3912, 0.9509, 0.9338], ["Ti", 0.4043, 0.5133, 0.7715], ["O", 0.8014, 0.0843, 0.1177], ["O", 0.9958, 0.6002, 0.9499], ["Ti", 0.3915, 0.008, 0.5588], ["O", 0.8317, 0.6937, 0.1424], ["O", 0.9406, 0.8113, 0.3639], ["O", 0.8575, 0.6811, 0.5374], ["O", 0.0613, 0.139, 0.2297], ["O", 0.8944, 0.7858, 0.9083], ["Al", 0.0875, 0.3992, 0.6225], ["Ti", 0.3342, 0.2198, 0.733], ["O", 0.6939, 0.7105, 0.6887], ["O", 0.9855, 0.3406, 0.5097], ["Ti", 0.6042, 0.3458, 0.5825], ["Ti", 0.2044, 0.6489, 0.1349], ["O", 0.076, 0.359, 0.9576], ["Al", 0.0465, 0.5196, 0.3642], ["Al", 0.9094, 0.1523, 0.1966], ["Ti", 0.0609, 0.7578, 0.9157], ["O", 0.4668, 0.3797, 0.7011], ["O", 0.0973, 0.5086, 0.7423], ["O", 0.0229, 0.2952, 0.7205], ["O", 0.1583, 0.8952, 0.9609], ["Al", 0.5268, 0.1862, 0.388], ["O", 0.114, 0.9696, 0.7262], ["O", 0.1152, 0.632, 0.282], ["Ti", 0.4573, 0.7039, 0.186], ["Al", 0.1941, 0.894, 0.1302], ["O", 0.4585, 0.3749, 0.1639], ["O", 0.8768, 0.173, 0.3571], ["O", 0.9419, 0.0961, 0.8253], ["Al", 0.5963, 0.3119, 0.1579], ["Al", 0.5874, 0.605, 0.9794], ["O", 0.6831, 0.5744, 0.3629], ["Ti", 0.84, 0.8348, 0.5012], ["Ti", 0.2312, 0.1451, 0.2411], ["O", 0.6604, 0.2103, 0.4919], ["O", 0.3714, 0.1891, 0.3321], ["O", 0.3698, 0.0454, 0.7339], ["O", 0.8451, 0.8837, 0.6861], ["O", 0.204, 0.6513, 0.9603], ["O", 0.2943, 0.4578, 0.8625], ["O", 0.3522, 0.5829, 0.2022], ["O", 0.3157, 0.8235, 0.7635], ["Ti", 0.424, 0.7176, 0.6197], ["Al", 0.084, 0.3526, 0.1243], ["O", 0.602, 0.1855, 0.2433], ["O", 0.0896, 0.5274, 0.5184], ["O", 0.0728, 0.7679, 0.1145], ["O", 0.6877, 0.7823, 0.455], ["O", 0.4622, 0.8652, 0.5713], ["Ti", 0.1314, 0.5064, 0.9063], ["O", 0.175, 0.2062, 0.4179], ["Al", 0.7872, 0.1206, 0.4755], ["Al", 0.5655, 0.3346, 0.8579], ["O", 0.9087, 0.5677, 0.2999], ["Ti", 0.5226, 0.0545, 0.8802], ["O", 0.6719, 0.2983, 0.7397], ["Ti", 0.5965, 0.9026, 0.3828], ["O", 0.238, 0.3334, 0.6183], ["O", 0.8559, 0.2824, 0.8903], ["O", 0.5891, 0.8819, 0.8382], ["O", 0.204, 0.1787, 0.8236], ["Ti", 0.9578, 0.9981, 0.6839], ["O", 0.522, 0.6342, 0.5393], ["O", 0.4913, 0.7811, 0.3184], ["Ti", 0.7397, 0.7989, 0.8027], ["O", 0.4875, 0.3316, 0.4567], ["O", 0.3046, 0.7815, 0.1474], ["O", 0.3889, 0.1779, 0.5777], ["O", 0.1434, 0.9066, 0.287], ["Ti", 0.7872, 0.1797, 0.7735], ["O", 0.1756, 0.4846, 0.1061], ["O", 0.3029, 0.5998, 0.6498], ["Al", 0.8483, 0.6506, 0.9854], ["O", 0.249, 0.979, 0.4984], ["O", 0.5355, 0.4841, 0.8952], ["Ti", 0.0248, 0.2574, 0.3848], ["O", 0.0568, 0.3851, 0.287], ["O", 0.7065, 0.6783, 0.9183], ["O", 0.0834, 0.734, 0.7569], ["Ti", 0.2451, 0.9531, 0.8218], ["O", 0.7461, 0.9772, 0.452], ["O", 0.564, 0.0707, 0.0283], ["Ti", 0.7472, 0.5509, 0.223], ["O", 0.6425, 0.3031, 0.0015]]}, "run_times": ["r²SCAN and HSE06 on the channel's crystal in our DFT code (4 atoms): 11 s on 16 vCPUs (Intel Xeon).", "melt and quench of the insulator on the channel with PET-MAD, 10 runs (291 atoms): 1,076 to 4,175 s each on 16 vCPUs (AMD EPYC, Intel Xeon).", "r²SCAN relaxation of the stack in our DFT code, 10 runs (381 atoms): 341 to 623 s each on 16 vCPUs (AMD EPYC, Intel Xeon).", "melt, quench and vibrations of the glass with PET-MAD, on its energy's gradient, 6 runs (114 atoms): 4,438 to 4,756 s each on 4 vCPUs (AMD EPYC).", "r²SCAN relaxation of the glass in our DFT code, 6 runs (114 atoms): 216 to 550 s each on 16 vCPUs (AMD EPYC, Intel Xeon).", "levels of the glass in our DFT code, once with HSE06 and twice with dielectric-dependent PBE0, 6 runs (114 atoms): 362 to 529 s each on 16 vCPUs (AMD EPYC, Intel Xeon)."]}